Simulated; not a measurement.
{"property": "core-level binding energies and their shifts (XPS)", "surface": "Ir(111), with a quarter layer of O in fcc hollows (2×2)", "species": "AcOH (acetic acid), adsorbed whole. 1 of its O is bonded to 1 Ir of the surface. It donates 1 hydrogen bond.", "structure_from": "r²SCAN+rVV10 in our DFT code relaxed it, after a search with a learned potential. It's the lowest structure found in which the adsorbate stays whole, but the search also met a lower product of a reaction. In that functional it lies at -1.22 eV from the clean slab and the free adsorbate.", "series": ["Core levels after adsorption of the carboxylic acids, RCOOH, on Ir(111), with a quarter layer of O in fcc hollows (2×2), changing the group R", "Core levels after adsorption of AcOH on metals with adsorbed O, changing the metal, with its usual cover of O"], "slab": "The slab was cut from the bulk crystal, with 4 atomic layers. The lowest 2 are held at the bulk's places. Here its cell has 64 Ir, 6 O, 2 C and 4 H in all, on 1.02 nm², which makes 0.98 of the added species per nm².", "definition": "A binding energy is the energy that takes one electron out of that atom's core shell, with the other electrons relaxed and the nuclei held, as in the main line of an X-ray photoelectron spectrum (XPS). It counts from the Fermi level. For a shift from a gas, the clean face's work function is added. A shift is this line less the other, so that a positive one is a higher binding energy. Its initial-state part is the change in the depth of the shell's Kohn–Sham level without a hole, and its final-state part is the rest, which is negative where the hole is better screened. Satellites, multiplets and vibrations are left out.", "method": "Plane-wave PAW DFT in VASP 6.6.1, in r²SCAN, RPBE and PBEsol, all on that one structure, with a cutoff of 450 eV, real-space projectors, Gaussian smearing of 0.15 eV, a shifted 3×3 mesh, and the Coulomb kernel cut off across the vacuum. The PAW files are Ir, O, C and H. Each energy is the difference of two self-consistent total energies, with and without the hole (ΔSCF). The hole is spherical and has no spin, and the rest of the core is frozen. The runs have no spin. The electron goes to the Fermi level. Our own classical correction, for a charge and its mirror image with the calculated dipole, takes out the repulsion of the hole's periodic images. Charges are Bader's, from critic2, and count the hole's own. They're only a rough guide to a shift, since a hole makes its atom's basin swell, and the border between two atoms of one element moves easily. So a species' gain of Bader electrons overstates what the hole draws from the slab, most of all where its atom is bonded to the surface. A bond here is a distance within about 0.4 Å of the sum of two covalent radii.", "scale": "The calculation gives only differences, so each functional is made to match one measured line of each element, which no shift depends on: O 1s at 539.9 eV in H2O gas (as given by Ozaki et al., 2016); C 1s at 290.84 eV in CH4 gas (as given by Wang and Chong, 2025); Ir 4f7/2 at 60.8 eV from the Fermi level in iridium (as given by the X-Ray Data Booklet).", "known_errors": "Our lab check was on faces of metals, clean and with atoms or small molecules. r²SCAN missed 19 measured shifts of the substrate's own top atoms by 0.07 eV on average, or 20% of their mean size (RPBE by 0.06 eV and PBEsol by 0.06 eV), and by 0.1 at most, and had the right sign in 15 of the 15 of 0.2 eV or more. It missed 34 binding energies by 0.20 eV on average, or 0.05% (RPBE by 0.26 eV and PBEsol by 0.27 eV), and by 0.7 at most. In a change of those from one species or surface to another it missed by 0.29 eV, or 23% of the changes' mean size. That met our own marks. On the molecules by which we chose the PAW files, r²SCAN's shifts differed on average from those of all-electron PySCF, whose whole core relaxes, by 0.03 eV for O (2%; 8 molecules; 0.05 eV in the final-state part alone) and 0.05 eV for C (1%; 10 molecules; 0.03 eV in the final-state part alone). No all-electron calculation has tested the frozen core of Ir. In tests on Al, Cu or Ru, a line moved by 0.02 eV on average and 0.07 at most with the holes twice as far apart, at the same coverage (6 holes, in PBEsol); by 0.01 eV on average and 0.02 at most with a finer k-mesh (6 holes, in PBEsol); by 0.04 eV on average and 0.14 at most with a cutoff of 600 eV and exact projectors (6 holes, in r²SCAN). At the top of a tall species the holes' distance moved one by 0.11 eV. No thicker slab of a metal was tested. No shift of a surface species from a free molecule was checked against measurements, and such a one also has the error of the face's vacuum level. The lines are for this coverage, and include the field of the species in the other cells. In three PBEsol tests outside metals, a quarter of the coverage moved a line by 0.14 to 0.37 eV, or 14 to 27% of the species' change to the vacuum level. A line also depends on its structure: bonds 0.02 Å shorter moved one molecule's Hf 4f by 0.22 eV.", "substrate": {"about": "Its own lines are of a hole in a supercell of 64 atoms of the bulk crystal, at the slab's calculated lattice. The scales' crystals have lattices of their own, so even a pure metal's line can differ a little from the one that sets its scale.", "binding_energy_eV": {"Ir 4f7/2": {"r²SCAN": 60.81, "RPBE": 60.81, "PBEsol": 60.81}}, "clean_face's_work_function_eV": {"r²SCAN": 5.71, "RPBE": 5.47, "PBEsol": 5.73}, "work_function_with_the_species_in_r²SCAN_eV": 4.73}, "lines": [{"line": "O 1s", "atom": "O1", "which_is": "O in AcOH, bonded to C, and to Ir of the surface", "atoms_like_it_with_itself": 1, "bond_lengths_ang": {"C": [1.24], "surface Ir": [2.12]}, "height_over_the_clean_face's_outermost_heavy_atom_ang": 0.9, "binding_energy_eV": {"r²SCAN": 532.0, "RPBE": 531.95, "PBEsol": 532.06}, "shifts": [{"from": "free AcOH's O bonded to C", "eV": {"r²SCAN": -0.48, "RPBE": -0.67, "PBEsol": -0.46}, "initial-state_part_in_r²SCAN_eV": 2.47, "final-state_part_in_r²SCAN_eV": -2.95}], "in_r²SCAN": {"bader_charge_without_and_with_the_hole_e": [-1.17, -0.72], "species'_gain_of_bader_electrons_with_the_hole": 0.49, "correction_for_the_hole's_images_already_included_eV": -0.04}}, {"line": "C 1s", "atom": "C2", "which_is": "C in AcOH, bonded to 2 O and C", "atoms_like_it_with_itself": 1, "bond_lengths_ang": {"O": [1.24, 1.3], "C": [1.49]}, "height_over_the_clean_face's_outermost_heavy_atom_ang": 2.0, "binding_energy_eV": {"r²SCAN": 287.73, "RPBE": 287.51, "PBEsol": 287.64}, "shifts": [{"from": "free AcOH's C bonded to 2 O and C", "eV": {"r²SCAN": -1.81, "RPBE": -1.99, "PBEsol": -1.8}, "initial-state_part_in_r²SCAN_eV": 1.87, "final-state_part_in_r²SCAN_eV": -3.68}], "in_r²SCAN": {"bader_charge_without_and_with_the_hole_e": [1.59, 0.39], "species'_gain_of_bader_electrons_with_the_hole": 0.83, "correction_for_the_hole's_images_already_included_eV": -0.01}}, {"line": "O 1s", "atom": "O3", "which_is": "O in AcOH, bonded to H and C", "atoms_like_it_with_itself": 1, "bond_lengths_ang": {"H": [1.0], "C": [1.3]}, "hydrogen_bonds": ["donated to O, 1.58 Å from the H"], "height_over_the_clean_face's_outermost_heavy_atom_ang": 2.1, "binding_energy_eV": {"r²SCAN": 533.17, "RPBE": 533.14, "PBEsol": 533.14}, "shifts": [{"from": "free AcOH's O bonded to H and C", "eV": {"r²SCAN": -1.25, "RPBE": -1.4, "PBEsol": -1.27}, "initial-state_part_in_r²SCAN_eV": 1.33, "final-state_part_in_r²SCAN_eV": -2.58}], "in_r²SCAN": {"bader_charge_without_and_with_the_hole_e": [-1.23, -0.76], "species'_gain_of_bader_electrons_with_the_hole": 0.46, "correction_for_the_hole's_images_already_included_eV": -0.08}}, {"line": "C 1s", "atom": "C4", "which_is": "C in AcOH, bonded to 3 H and C", "atoms_like_it_with_itself": 1, "bond_lengths_ang": {"H": [1.09, 1.09, 1.09], "C": [1.49]}, "height_over_the_clean_face's_outermost_heavy_atom_ang": 3.2, "doubt": "With a hole in every cell the work function is under 2 eV, so the species probably draws too many electrons. In one such test, putting the holes twice as far apart cut those by 30%, and the line by 0.11 eV.", "binding_energy_eV": {"r²SCAN": 285.43, "RPBE": 285.56, "PBEsol": 285.4}, "shifts": [{"from": "free AcOH's C bonded to 3 H and C", "eV": {"r²SCAN": -0.43, "RPBE": -0.46, "PBEsol": -0.42}, "initial-state_part_in_r²SCAN_eV": 1.18, "final-state_part_in_r²SCAN_eV": -1.61}], "in_r²SCAN": {"bader_charge_without_and_with_the_hole_e": [0.0, -1.11], "species'_gain_of_bader_electrons_with_the_hole": 0.39, "correction_for_the_hole's_images_already_included_eV": -0.36}}, {"line": "Ir 4f7/2", "atom": "Ir5", "which_is": "surface Ir bonded to 9 Ir, and to O of the species", "atoms_like_it_with_itself": 1, "bond_lengths_ang": {"Ir": "2.71 to 2.74", "species O": [2.12]}, "height_over_the_clean_face's_outermost_heavy_atom_ang": -1.2, "binding_energy_eV": {"r²SCAN": 60.52, "RPBE": 60.52, "PBEsol": 60.54}, "shifts": [{"from": "the substrate's own line", "eV": {"r²SCAN": -0.28, "RPBE": -0.29, "PBEsol": -0.27}, "initial-state_part_in_r²SCAN_eV": -0.32, "final-state_part_in_r²SCAN_eV": 0.04}], "in_r²SCAN": {"bader_charge_without_and_with_the_hole_e": [0.17, 0.0], "correction_for_the_hole's_images_already_included_eV": 0.0}}], "agreement_of_the_functionals": {"shifts_whose_sign_they_agree_on": 5, "shifts_whose_sign_they_disagree_on": 0, "their_mean_span": "0.12 eV, or 14% of the shifts' mean size"}, "clean_face's_top_atoms'_binding_energies_in_r²SCAN_eV": ["O bonded to 3 Ir, 0.0 Å deep: 530.22", "Ir bonded to O and 9 Ir, 1.2 Å deep: 60.71", "Ir bonded to 9 Ir, 1.3 Å deep: 60.08", "Ir bonded to 12 Ir, 3.4 Å deep: 60.88"], "structure": {"about": "In Å, with z along the outward normal. The atoms with lines are numbered, and the rest of the species and the slab's nearest atoms follow.", "cell_ang": [[10.844, 0.0, 0.0], [-5.422, 9.391, 0.0], [0.0, 0.0, 22.0]], "atoms": ["O1 0.00 0.00 0.00", "C2 0.46 0.43 1.07", "O3 1.55 1.12 1.22", "C4 -0.31 0.17 2.32", "Ir5 0.25 0.13 -2.11", "H 0.34 0.23 3.19", "H -0.81 -0.79 2.26", "H -1.08 0.94 2.40", "H 2.05 1.31 0.38", "O 2.94 1.68 -0.87", "Ir 1.59 0.90 -4.33", "Ir 0.24 -1.44 -4.33", "Ir 2.97 0.05 -2.12", "Ir 1.54 2.52 -2.13", "Ir -1.11 0.90 -4.34", "Ir 1.66 -2.21 -2.11", "Ir -1.07 2.52 -2.11", "Ir -1.18 -2.20 -2.12", "Ir -2.49 0.05 -2.12", "O -2.46 1.68 -0.90", "O 0.23 -3.00 -0.90"]}, "run_times": ["the ground state of a slab in VASP, in PBEsol and then RPBE and then r²SCAN (76 atoms): 1,710 s on 16 vCPUs (AMD EPYC).", "a core hole of a slab in VASP, in PBEsol and then RPBE and then r²SCAN, 5 runs (76 atoms): 2,140 to 3,534 s each on 16 vCPUs (AMD EPYC)."]}